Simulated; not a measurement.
{"formula": "MgSnF6", "space_group": "P312", "property": "relaxed structure and formation energy", "method": {"name": "r²SCAN", "program": "dft", "known_error": "On oxides and halides in our tests, it missed measured formation enthalpies by 0.07 eV per atom and volumes by 1% on average. Its competing phases and elements may have used any of our builds. Put on one zero, their energies agreed within 0.13 meV per atom in nine of ten, but about one magnetic run in fifty ended in another state."}, "notes": ["A learned potential took the relaxation's first steps, and DFT finished it. No distortion of lower symmetry was looked for, except any that an order of spins or orbitals brings, so the crystal may be unstable against one.", "The values with spin–orbit coupling rest on a further run, with no atom moved. All the others leave it out.", "The hull is built from a list of measured and predicted phases of these elements, in the same method. Most of those were relaxed by a learned potential and then loosely by DFT, which in a few left the potential's cell as it was.", "The formation energy is relative to hcp Mg, grey Sn and F₂ molecules.", "The gap of a halide in r²SCAN is typically 25 to 35% too narrow, by our tests."], "structure": {"cell": {"a": 4.941, "c": 4.707}, "sites": [["Mg", "1a", 0, 0, 0], ["Sn", "1d", "1/3", "2/3", 0.5], ["F", "6l", 0.0217, 0.3343, 0.2522]], "relaxed_in": "r²SCAN", "before_relaxation": {"source": "a calculated one from the Alexandria database", "space_group": "P312", "cell": {"a": 5.049, "c": 4.786}, "sites": [["Mg", "1a", 0, 0, 0], ["Sn", "1d", "1/3", "2/3", 0.5], ["F", "6l", 0.0265, 0.3345, 0.252]]}}, "values": {"formation_energy_eV_per_atom": -3.155, "energy_above_hull_meV_per_atom": 17, "cohesive_energy_eV_per_atom": 4.44, "band_gap_eV": 6.13, "gap_is_direct": false, "least_direct_gap_eV": 6.25, "density_g_per_cm3": 4.29, "volume_Å3_per_atom": 12.44, "magnetic_order": "none", "formation_energy_with_spin_orbit_eV_per_atom": -3.151, "band_gap_with_spin_orbit_eV": 6.12, "least_direct_gap_with_spin_orbit_eV": 6.23, "dimensions_of_bonding": 3, "is_polar": false, "nearest_neighbours_Å": {"Sn–F": 1.97, "Mg–F": 1.99}, "neighbours": {"Mg": "6 F at 1.99 Å [MgF₆ octahedron, angles 88 to 96°]", "Sn": "6 F at 1.97 Å [SnF₆ octahedron, angles 88 to 95°]", "F": "1 Sn at 1.97 Å and 1 Mg at 1.99 Å"}, "shortest_distances_of_other_pairs_Å": {"Mg–Sn": 3.7}, "lowest_mixture_of_other_formulas": [{"formula": "SnF4", "space_group": "I4/mmm", "share_of_atoms": 0.625, "formation_energy_eV_per_atom": -2.623, "structure_is_from": "the Materials Project"}, {"formula": "MgF2", "space_group": "P4_2/mnm", "share_of_atoms": 0.375, "formation_energy_eV_per_atom": -3.835, "structure_is_from": "the Materials Project"}], "energy_above_that_mixture_meV_per_atom": -77}, "notes_on_the_results": {"notes": ["Through its 6 F, Mg shares corners with 6 Sn. Through its 6 F, Sn shares corners with 6 Mg.", "The crystal lies 17 meV per atom above another structure of this formula, one from the Materials Project in space group R-3. That structure has a formation energy of −3.171 eV per atom and 13.4 Å³ per atom, and is listed with 8 atoms in its primitive cell. On its own mesh of k-points, that structure's gap is 6.3 eV in r²SCAN.", "No moments survive from a start with parallel spins.", "The band gap is indirect, from A to Γ. The least direct gap lies at Γ."]}, "run_times": {"relaxation_and_ground_state": ["The learned potential PET-MAD, first guess at the structure, which DFT may not use (8 atoms): 11 s on 4 vCPUs (Intel Xeon).", "r²SCAN single point, 3 runs (8 atoms): from 4 s (80 k-points) to 12 s (8×8×8 k-mesh) on 4 vCPUs (Intel Xeon), summing to 25 s.", "r²SCAN relaxation (8 atoms, 5×5×5 k-mesh, 4 steps): 7 s on 4 vCPUs (Intel Xeon).", "r²SCAN single point with band energies, 2 runs (8 atoms, 5×5×5 k-mesh): 6 s (bands at 106 k-points) and 6 s (bands at 12 k-points) on 4 vCPUs.", "r²SCAN+SOC single point with band energies (8 atoms, 80 k-points, bands at 10 k-points): 9 s on 4 vCPUs (Intel Xeon).", "Together these used 4.3 vCPU-minutes."]}}